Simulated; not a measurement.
{"formula": "LiTl2SbSe4", "space_group": "I-4", "property": "band gap", "method": {"name": "HSE06, without phonons or spin–orbit coupling, but for the values that name the coupling", "program": "dft", "known_error": "In our tests on 150 semiconductors to which it gave 1 to 4 eV, HSE06 missed the measured gap by 0.3 eV on average, and was up to about 1 eV too narrow in ionic ones."}, "notes": ["HSE06's band edges were sought on its k-mesh, at points where the ground state's bands lie at or near their edges, and where its own levels pointed to a narrower gap. So a place that symmetry doesn't fix is usually taken from those bands, and is only rough.", "The change that spin–orbit coupling makes to the gap is from HSE06 made self-consistent with it.", "In our tests on 16 gaps under 4 eV, HSE06 with the coupling was 0.2 eV narrower than measured on average, and it can be 1 eV narrower in an ionic crystal.", "Coordinates of k are in the reciprocal axes of the conventional cell."], "structure": {"cell": {"a": 7.627, "c": 8.057}, "sites": [["Li", "2a", 0, 0, 0], ["Tl", "2b", 0, 0, 0.5], ["Tl", "2c", 0, 0.5, 0.25], ["Sb", "2d", 0, 0.5, 0.75], ["Se", "8g", 0.1604, 0.271, 0.9115]], "relaxed_in": "r²SCAN+rVV10", "starting_structure": "a calculated one from the Alexandria database"}, "values": {"band_gap_eV": 1.84, "gap_type": "indirect", "valence_top_at": "near k = (0, 0, 0.67)", "conduction_bottom_at": "zone-boundary point k = (0.5, 0.5, 0.5)", "least_direct_gap_eV": 1.97, "least_direct_gap_at": "zone-boundary point k = (0.5, 0.5, 0.5)", "band_gap_with_spin_orbit_eV": 1.77, "least_direct_gap_with_spin_orbit_eV": 1.87}, "ground_state": {"method": "r²SCAN+rVV10", "program": "dft", "energy_above_hull_meV_per_atom": 47, "band_gap_eV": 1.4, "band_gap_with_spin_orbit_eV": 1.34, "magnetic_order": "none"}, "run_times": {"this_property": ["HSE06 single point with band energies, 2 runs (8 atoms): 15 s (16 k-points, bands at 2 k-points) and 34 s (4×4×4 k-mesh, bands at 3 k-points) on 16 vCPUs (Intel Xeon).", "HSE06+SOC single point with band energies (8 atoms, 16 k-points, bands at 2 k-points): 3.2 min on 16 vCPUs (Intel Xeon).", "Together these used 64 vCPU-minutes."]}}